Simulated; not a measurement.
{"formula": "Na2HPO4·H2O", "space_group": "P-1", "property": "electric field gradients and quadrupole couplings", "method": {"name": "r²SCAN", "program": "dft", "known_error": "In our tests on 74 crystals, 83 quadrupole couplings of various elements lay typically 10% from the measured ones, and within 25% four times in five, though small ones can be far off."}, "notes": ["The gradients are for atoms at rest. Vzz is the tensor's principal value of largest size. A coupling is the size of eQVzz/h, for the isotope's tabulated quadrupole moment Q (Stone, IAEA, INDC(NDS)-0833, 2021). A site's number counts its element's sites in the structure's order.", "Our tests had no ²H. Where water or a CH₃, NH₃ or NH₄ group turns, a measured coupling is an average, and can be far smaller.", "The remaining notes are on the crystal's structure and ground state.", "The gap in r²SCAN is typically 20 to 30% too narrow, by our tests."], "caution": "Some of these results are doubtful; see the notes after them.", "values": {"sites": {"Na1": {"Vzz_1e21_V_per_m2": 0.98, "asymmetry": 0.31, "Vzz_axis": "towards a neighbouring O", "isotope": "23Na", "quadrupole_coupling_size_MHz": 2.48, "highest_NQR_line_MHz": 1.26}, "Na2": {"Vzz_1e21_V_per_m2": -0.73, "asymmetry": 0.73, "Vzz_axis": "at 31° to its shortest bond (to O)", "isotope": "23Na", "quadrupole_coupling_size_MHz": 1.83, "highest_NQR_line_MHz": 0.991}, "H1": {"Vzz_1e21_V_per_m2": 2.68, "asymmetry": 0.12, "isotope": "2H", "quadrupole_coupling_size_MHz": 0.185, "highest_NQR_line_MHz": 0.144}, "H2": {"Vzz_1e21_V_per_m2": 3.39, "asymmetry": 0.12, "isotope": "2H", "quadrupole_coupling_size_MHz": 0.234, "highest_NQR_line_MHz": 0.183}, "H3": {"Vzz_1e21_V_per_m2": 3.51, "asymmetry": 0.13, "isotope": "2H", "quadrupole_coupling_size_MHz": 0.243, "highest_NQR_line_MHz": 0.19}, "P": {"Vzz_1e21_V_per_m2": 4.96, "asymmetry": 0.33}, "O1": {"Vzz_1e21_V_per_m2": 11.4, "asymmetry": 0.88, "isotope": "17O", "quadrupole_coupling_size_MHz": 7.05, "highest_NQR_line_MHz": 1.9}, "O2": {"Vzz_1e21_V_per_m2": -13.3, "asymmetry": 0.87, "isotope": "17O", "quadrupole_coupling_size_MHz": 8.22, "highest_NQR_line_MHz": 2.22}, "O3": {"Vzz_1e21_V_per_m2": 8.14, "asymmetry": 0.1, "isotope": "17O", "quadrupole_coupling_size_MHz": 5.04, "highest_NQR_line_MHz": 1.51}, "O4": {"Vzz_1e21_V_per_m2": 7.95, "asymmetry": 0.05, "isotope": "17O", "quadrupole_coupling_size_MHz": 4.92, "highest_NQR_line_MHz": 1.48}, "O5": {"Vzz_1e21_V_per_m2": 7.93, "asymmetry": 0.23, "isotope": "17O", "quadrupole_coupling_size_MHz": 4.91, "highest_NQR_line_MHz": 1.46}}}, "structure": {"cell": {"a": 5.547, "b": 5.689, "c": 7.894, "alpha": 103.38, "beta": 107.89, "gamma": 102.33}, "sites": [["Na", "2i", 0.0166, 0.1647, 0.2147], ["Na", "2i", 0.2329, 0.7771, 0.4301], ["H", "2i", 0.2505, 0.3623, 0.9437], ["H", "2i", 0.3007, 0.7829, 0.1156], ["H", "2i", 0.4454, 0.0719, 0.1589], ["P", "2i", 0.3695, 0.4151, 0.7057], ["O", "2i", 0.2048, 0.2682, 0.8084], ["O", "2i", 0.2715, 0.9414, 0.0992], ["O", "2i", 0.2707, 0.6413, 0.6883], ["O", "2i", 0.3038, 0.2142, 0.5203], ["O", "2i", 0.3323, 0.5058, 0.1715]], "relaxed_in": "r²SCAN", "starting_structure": "a calculated one from the Materials Project"}, "ground_state": {"method": "r²SCAN", "program": "dft", "energy_above_hull_meV_per_atom": 0, "magnetic_order": "none"}, "notes_on_the_results": {"notes": ["Where the asymmetry is near 1, Vzz's sign and axis say little."]}, "run_times": {"this_property": ["r²SCAN single point with electric field gradients (22 atoms, 216 k-points): 11 s on 16 vCPUs (AMD EPYC)."]}}